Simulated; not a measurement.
{"formula": "CoCO3", "space_group": "Cmcm", "property": "Bader charges", "method": {"name": "r²SCAN+U (U = 2.3 eV on Co), with Bader's analysis of the density", "program": "our DFT code", "known_error": "In our tests on over 100 crystals, our DFT code's and VASP's mean charges of an element differed by 0.01 e in the median, and by about 0.3 e at most, in perchlorates, where our DFT code's match a calculation with all the electrons."}, "notes": ["A Bader charge is not an oxidation state: in a salt it's usually smaller, and in an alloy it also counts how the atoms share the space.", "Our own script averages the atoms' charges, and gives any maximum of the density on a bond between two like atoms of a non-metal or metalloid to those atoms.", "The remaining notes are on the crystal's structure and ground state.", "In our tests on oxides, the gap in r²SCAN with a U missed measured ones by 0.5 eV on average, and was about as often too wide as too narrow.", "r²SCAN+U can choose the wrong magnetic order, or give one to a crystal that really has none."], "structure": {"cell": {"a": 3.233, "b": 8.158, "c": 7.419}, "sites": [["Co", "4a", 0, 0, 0], ["C", "4c", 0, 0.2849, 0.25], ["O", "4c", 0, 0.1285, 0.25], ["O", "8f", 0, 0.3631, 0.099]], "relaxed_in": "r²SCAN+U (U = 2.3 eV on Co)", "starting_structure": "a calculated one from the Alexandria database"}, "values": {"mean_charges_e": {"Co": 1.49, "C": 2.37, "O": -1.29}, "mean_basin_volumes_Å3": {"Co": 9.3, "C": 3.1, "O": 12.2}}, "ground_state": {"method": "r²SCAN+U", "program": "our DFT code", "energy_above_hull_meV_per_atom": 41, "magnetic_order": "antiferromagnetic"}, "notes_on_the_results": {"notes": ["The remaining notes are on the crystal's structure and ground state.", "The crystal lies 41 meV per atom above another structure of this formula, a measured one (COD 9007713) in space group R-3c."]}, "run_times": {"this_property": ["Our DFT code, r²SCAN+U single point with Bader charges (10 atoms, 432 k-points, spin-polarised): 27 s on 16 vCPUs (Intel Xeon)."]}}